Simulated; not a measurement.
{"formula": "IrSbS", "space_group": "P2_13", "property": "barrier to an atom's migration", "of": {"atom": "S", "mechanism": "interstitial", "path": "the easiest"}, "method": {"name": "r²SCAN in a supercell, on paths from nudged elastic bands in the learned potential PET-MAD", "program": "The DFT code, with UPET 0.3.1 and ASE 3.30 for the paths", "known_error": "For insulators' own interstitials we have compared only four barriers with measurements, and plain r²SCAN was 0.2 to 0.4 eV too low for F in three fluorites, and 0.06 for Ag in AgBr; the highest of those barriers is about 1.0 eV."}, "notes": ["The barrier is the least energy, above the lowest form of one isolated interstitial, at which the hops that were found join into an endless path. The energy to make the interstitial, its binding to other defects, and zero-point motion are left out.", "The supercell has 48 atoms and repeats every 10.5 Å, with the crystal's lattice held. The supercell is neutral, but its interstitial may pass charge to the crystal's bands, and a real one may be charged.", "The potential's own figures, the hops' lengths and the size corrections come from structures that the learned potential PET-MAD relaxed and DFT didn't. The potential was trained on r²SCAN.", "Each energy has its own size correction, for the strain between the defect and its periodic copies, which the potential finds in a cell of 192 atoms.", "For such a defect a potential can be much farther from DFT than for a simple ion in a salt.", "The search follows a limited number of forms and hops, and can miss a lower path.", "Fixed settings of the search for hops, unless a run says otherwise: BFGS relaxes the defect's forms to 0.015 eV/Å or for 150 steps, whichever comes first. Each hop is first relaxed halfway along, in up to 5 of the roomiest ways past the atoms in between. Only hops that may bear on a barrier, and a few more, get a band, by one of those ways. Another way gets one only if its middle lies below that band's top, so a lower way can be missed. A band starts with 5 to 9 images between its ends, and has springs of 1 eV/Å² and the improved tangent. FIRE moves it to 0.3 eV/Å or for 25 steps, and then, with its top image climbing and looser limits for the others, to 0.04 eV/Å or for 80 steps. A band that passes a resting place is split there. A top image that hasn't settled is then moved on its own, by BFGS. A hop is given up if its ends relax to other places, if over 0.12 eV/Å is left on its top image, or if an atom jumps over 2.2 Å between images. In a larger cell BFGS relaxes each form and saddle to 0.01 eV/Å or for 110 steps, with a saddle kept from moving along its unstable mode, or along its band if none is found. It counts as lost there if its fastest atom's distance to one of its 4 nearest neighbours changes by over 0.3 Å. Any band still running 120 minutes into the search is stopped, and so is any relaxation at 180 minutes.", "Fixed settings of the denser bands in PET-MAD: up to 12 hops that still have no saddle, and may decide the easiest path or the barrier that was asked for, get such bands from two starts, and keep the lower. Those have 7 to 35 images between their ends, whatever number the run has set, and springs of 5 eV/Å². FIRE moves them whole for up to 250 steps, and only then do their top images climb, by BFGS. They are given up 220 minutes into the search, and in this potential the search's other two limits on time are 180 minutes longer than usual.", "Fixed settings of DFT's correction of a hop: it takes up to 10 quasi-Newton steps, which start from the potential's force constants and move no atom over 0.2 Å. They end once the next is predicted to change the energy by under 0.02 eV, or 0.06 after the last that is allowed, and that change is added. A saddle whose first forces reach 0.15 eV/Å (rms) is also tested by a step off it, if any step is left.", "The values leave out spin–orbit coupling.", "The remaining notes are on the crystal's structure and ground state.", "The gap in r²SCAN is typically 20 to 30% too narrow, by our tests.", "With spin–orbit coupling a gap in r²SCAN is usually too narrow, so it needn't be nearer the real one than the gap without."], "values": {"barrier_eV": 1.08, "path_crosses_the_crystal": "in all three directions", "hops_calculated_in_DFT": [{"between": "form A and form B", "atoms_move_by_Å": [1.34, 0.9, 0.78], "saddle_above_the_lowest_form_eV": 1.08}], "neighbours_of_the_atom_that_moves_farthest": {"at_the_limiting_saddle": "1 Ir at 2.24 Å, 2 Sb at 2.41 to 2.61 Å and 1 S at 2.06 Å", "nearest_other_atom_there": "S at 2.64 Å", "nearest_Ir_there_had_they_not_moved": "2.01 Å"}, "size_correction_in_the_barrier_eV": -0.01, "by_the_learned_potential_alone": {"barrier_eV": 0.83, "energies_along_the_limiting_hop_without_size_correction_eV": [0.0, 0.39, 0.84, 0.8, 0.66, 0.42, 0.28], "limiting_hop_bows_by_Å": 0.2}}, "structure": {"cell": {"a": 6.073}, "sites": [["Ir", "4a", 0.0119, 0.0119, 0.0119], ["Sb", "4a", 0.3779, 0.3779, 0.3779], ["S", "4a", 0.6164, 0.6164, 0.6164]], "relaxed_in": "r²SCAN", "starting_structure": "a calculated one from the Materials Project"}, "ground_state": {"method": "r²SCAN", "program": "dft", "energy_above_hull_meV_per_atom": 0, "magnetic_order": "none"}, "notes_on_the_results": {"notes": ["As the potential relaxes it, without DFT, the interstitial can rest in several forms. Form A is a pair of S atoms 1.95 Å apart, in place of one on a site of S. Form B, which is 0.21 eV higher, is a pair of S atoms 1.99 Å apart, in place of one on a site of S.", "The path also needs 1 other kind of hop, with a lower saddle, which this calculation left to the potential. The path that was followed crosses the crystal along ⟨111⟩. With other hops, which only the potential followed here and puts no higher than the limiting one, a path crosses the crystal in all three directions.", "The interstitial and the saddle were both started with a spin, and ended with none.", "On the potential's interstitial and saddle, r²SCAN found forces of 0.19 eV/Å (rms). Relaxing them in r²SCAN moved atoms by up to 0.07 Å. That took 1 step for the interstitial and 3 steps for the saddle.", "Of 9 candidate hops, the potential has a finished band for 6. The search dropped 3 of the 9 beforehand, for lying over about 5 eV halfway or for sliding to another resting place. With no correction for the cell's size, it has the limiting hop's top at 0.84 eV. The lowest hops that this calculation left to the potential are one from form A to form B, of 1.20 Å, with its top at 0.40 eV; one from form A to form A, in which 2 atoms move together, by 1.66 and 1.13 Å, at 0.67 eV; one from form A to form B, of 1.55 Å, at 0.67 eV.", "Joining hops into one network in all three directions takes 1.08 eV, by a calculation that rests partly on structures which only the potential relaxed.", "In the supercell the potential has 0.84 eV for the saddle that limits its own easiest path, and on the same structures, with no atom moved, a second potential, PET-OMat, has 0.65 eV."]}, "run_times": {"this_property": ["The learned potential PET-MAD, relaxations and nudged elastic bands for an interstitial's hops, then single points of the smaller cell in PET-OMat (49 atoms, at least 6 paths, minima and saddles relaxed again with 193 atoms): 6.7 min on 16 vCPUs (AMD EPYC).", "The learned potential PET-MAD, finite-difference Hessian to precondition DFT's steps, 2 runs (49 atoms): 26 to 41 s each on 4 vCPUs (AMD EPYC).", "r²SCAN single point, 6 runs (49 atoms, 1 k-point, spin-polarised): 28 to 46 s each on 4 vCPUs, summing to 3.9 min.", "Together these used 2.1 vCPU-hours."]}}